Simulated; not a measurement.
{"formula": "Mg2MnF6", "space_group": "P4_2/mnm", "property": "magnetic ordering temperature, exchange couplings and magnons", "method": {"name": "r²SCAN+U (U = 1.7 eV on Mn) fit to collinear orders' energies, with a classical Monte Carlo", "program": "The DFT code and UppASD 6.0.2", "known_error": "On oxides and fluorides with a U it was mostly too low, and came within a quarter of the measured ordering temperature for 7 of 9 in our first test but only 1 of 11 in a second, where it gave 0.1 to 2 times the measured one, and it was far too high for a ferromagnetic iodide."}, "notes": ["These values belong to the calculated collinear order, which may well not be the real one, and another order would have others.", "The couplings are from the energies of collinear orders, with the relaxed crystal held. 13 runs were made, in cells of up to 36 atoms. The k-meshes have 24 to 75 points.", "The model leaves out anisotropy, which can hold a collinear order against a small gain.", "The Curie–Weiss temperature is much rougher than an ordering temperature, and can have the wrong sign where couplings compete.", "A coupling's neighbours are the number of such pairs that an atom of its first site has, on average.", "With the same couplings, quantum spins S would have mean-field and Curie–Weiss temperatures (S + 1)/S times as large as these classical ones.", "With a U the couplings and magnons may still be too strong. Classical spins order too low, which can hide that in the temperature.", "The remaining notes are on the crystal's structure and ground state.", "In our tests on five chlorides and bromides, the gap in r²SCAN with a U was up to 1.5 eV too narrow. We have tested no fluoride, whose gap may be several eV too narrow.", "r²SCAN+U can choose the wrong magnetic order, or give one to a crystal that really has none."], "caution": "Some of these results are doubtful; see the notes after them.", "values": {"curie_temperature_K": null, "mean_field_temperature_K": null, "curie_weiss_temperature_K": 0.74, "model_keeps_the_order": false, "magnon_bandwidth_meV": null, "mean_spins_with_what_they_induce_μB": {"Mn": 5.0}, "chief_couplings": [{"pair": "Mn–Mn", "distance_Å": 4.72, "neighbours": 4, "J_meV": 0.01}, {"pair": "Mn–Mn", "distance_Å": 5.76, "neighbours": 8, "J_meV": 0.04}, {"pair": "Mn–Mn", "distance_Å": 6.67, "neighbours": 2, "J_meV": -0.09}, {"pair": "Mn–Mn", "distance_Å": 9.39, "neighbours": 2, "J_meV": 0.0}]}, "structure": {"cell": {"a": 4.717, "c": 9.39}, "sites": [["Mg", "4e", 0, 0, 0.3328], ["Mn", "2a", 0, 0, 0], ["F", "4f", 0.3135, 0.3135, 0], ["F", "8j", 0.2979, 0.2979, 0.3244]], "relaxed_in": "r²SCAN+U (U = 1.7 eV on Mn)", "starting_structure": "a guess, made by putting other elements into a known structure and scaling its cell"}, "ground_state": {"method": "r²SCAN+U", "program": "dft", "energy_above_hull_meV_per_atom": 7, "magnetic_order": "ferromagnetic", "kind_of_order_is_decided_in_this_method": false}, "notes_on_the_results": {"notes": ["They are fitted to E = −Σ J e·e over pairs of unit vectors, so a positive J favours parallel spins. There are 4 couplings, out to 9.4 Å, which take in those of longer bonds. The fit has no separate term for 2 bonds within that reach, the shortest at 6.67 Å, so their couplings are either missing or taken in by others. The fit misses the energies by 0.00 meV per spin, where those energies span 0.33 meV per spin.", "All of one atom's couplings add up to: Mn +0.19 meV.", "Cooled in UppASD, the model ends in a spiral or canted state, 0.04 meV per spin below this order. That gain is 29.3% of the cooled state's energy. In that state the Mn–Mn pairs at 5.76 Å that are parallel in this order have a mean cosine of +0.53, and the Mn–Mn pairs at 6.67 Å that are parallel in this order have a mean cosine of −0.42.", "In a classical Monte Carlo (UppASD) the cooled state orders at 0.38 K, against 1.0 K in mean field. Since that state isn't the collinear order that was calculated, neither of its temperatures is given as a value.", "The remaining notes are on the crystal's structure and ground state.", "The magnetic order is undecided, since the lowest states are too close to rank with confidence.", "The gap depends on the order: in r²SCAN+U and on the same k-points, another state, with opposed spins and no net moment, has a gap that is 0.37 eV wider."]}, "run_times": {"this_property": ["r²SCAN+U single point, 3 runs (36 atoms, spin-polarised): from 9 s (24 k-points) to 13 s (32 k-points) on 16 vCPUs (AMD EPYC), summing to 33 s.", "r²SCAN+U single point, 10 runs (spin-polarised): from 14 s (18 atoms, 75 k-points) to 35 s (36 atoms, 24 k-points) on 4 vCPUs (AMD EPYC), summing to 4.2 min.", "UppASD, classical Heisenberg Monte Carlo temperature scan with the model's ground state (2 spins and 16 couplings per cell, supercells of some thousands of spins): 68 s on 16 vCPUs (AMD EPYC).", "Together these used 44 vCPU-minutes."]}}